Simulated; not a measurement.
{"formula": "Sc6SiS4", "space_group": "Cmcm", "property": "plasma frequency and Fermi velocity", "method": {"name": "r²SCAN", "program": "The DFT code and BoltzTraP2 26.3.1", "known_error": "In our tests on 28 metals, its plasma frequencies missed the measured ones by 13% in the median and were mostly too high, most of all in the magnets Fe and FeSn, at 1.7 and 2.6 times the measured."}, "notes": ["BoltzTraP2 interpolated the bands from 1740 irreducible k-points. The sums over the Fermi surface are at 300 K, without spin–orbit coupling. The plasma frequency is Drude's, unscreened. All electrons are taken to have one mean free path λ, which isn't calculated. Correlations that make electrons heavier are left out."], "caution": "The crystal's structure or ground state is in some doubt; see the notes after the results.", "structure": {"cell": {"a": 3.703, "b": 12.047, "c": 18.392}, "sites": [["Sc", "4a", 0, 0, 0], ["Sc", "4c", 0, 0.169, 0.25], ["Sc", "8f", 0, 0.2732, 0.5879], ["Sc", "8f", 0, 0.4501, 0.166], ["Si", "4c", 0, 0.8312, 0.25], ["S", "8f", 0, 0.0884, 0.1253], ["S", "8f", 0, 0.3611, 0.0412]], "relaxed_in": "r²SCAN", "starting_structure": "a calculated one from the Alexandria database"}, "values": {"plasma_frequency_eV": 2.22, "rms_fermi_velocity_1e5_m_per_s": 2.64, "resistivity_times_mean_free_path_1e-16_ohm_m2": 29.2, "lowest_plasma_frequency_eV": 1.92, "highest_plasma_frequency_eV": 2.48, "resistivity_times_mean_free_path_along_best_axis_1e-16_ohm_m2": 24.7, "resistivity_times_mean_free_path_along_worst_axis_1e-16_ohm_m2": 35.9}, "ground_state": {"method": "r²SCAN", "program": "dft", "energy_above_hull_meV_per_atom": 18, "magnetic_order": "none", "kind_of_order_is_decided_in_this_method": false}, "notes_on_the_results": {"notes": ["The plasma frequency is 2.48 eV along b, 2.22 along a and 1.92 along c, with a root mean square of 2.22.", "The resistivity times λ is 24.7 × 10⁻¹⁶ Ω m² along b, 29.1 along a and 35.9 along c, with a harmonic mean of 29.2.", "The remaining notes are on the crystal's structure and ground state.", "The magnetic order is undecided, since the lowest states are too close to rank with confidence."]}, "run_times": {"this_property": ["r²SCAN single point with band energies, 10 runs (22 atoms, 216 k-points): from 22 s (bands at 54 k-points) to 82 s (bands at 870 k-points) on 16 vCPUs (AMD EPYC), summing to 8.7 min.", "BoltzTraP2, band interpolation and Boltzmann transport, 5 runs (22 atoms, 12 bands): from 3 s (54 irreducible k-points) to 16 s (1,740 irreducible k-points) on 4 vCPUs (Intel Xeon), summing to 31 s.", "Together these used 2.4 vCPU-hours."]}}